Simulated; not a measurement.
{"formula": "SrCo2Si", "space_group": "P6_3/mmc", "property": "electric field gradients and quadrupole couplings", "method": {"name": "r²SCAN", "program": "dft", "known_error": "In our tests on 74 crystals, none a known magnet or with a U, 83 quadrupole couplings lay typically 10% from the measured ones, but small ones can be far off, and in four salts with nearly degenerate d orbitals Fe's Mössbauer splittings were mostly 1.6 to 3 times too large."}, "notes": ["The gradients are for atoms at rest. Vzz is the tensor's principal value of largest size. A coupling is the size of eQVzz/h, for the isotope's tabulated quadrupole moment Q (Stone, IAEA, INDC(NDS)-0833, 2021).", "The gradients are those of the magnetic state, whose order, uneven filling of the orbitals or slight distortion can give a site a gradient or an asymmetry that the structure's symmetry forbids. Where it makes a site's atoms differ, the largest is given. An NQR line leaves out the hyperfine field of that order, which would split it.", "The remaining notes are on the crystal's structure and ground state.", "r²SCAN puts the magnetic metals Cr, Fe and Co too low in energy beside many of their compounds, so one that has been made can seem unstable, most of all where that element is among its competing phases.", "r²SCAN can give a metal moments that are too large, or that the real one lacks, and can choose the wrong order."], "caution": "Some of these results are doubtful; see the notes after them.", "structure": {"cell": {"a": 4.072, "c": 10.823}, "sites": [["Sr", "2c", "1/3", "2/3", 0.25], ["Co", "4f", "1/3", "2/3", 0.5177], ["Si", "2a", 0, 0, 0]], "relaxed_in": "r²SCAN", "starting_structure": "a calculated one from the Alexandria database"}, "values": {"sites": {"Sr": {"Vzz_1e21_V_per_m2": -10.9, "asymmetry": 0.0, "isotope": "87Sr", "quadrupole_coupling_size_MHz": 80.4, "highest_NQR_line_MHz": 13.4}, "Co": {"Vzz_1e21_V_per_m2": 4.3, "asymmetry": 0.0, "Vzz_axis": "along c", "isotope": "59Co", "quadrupole_coupling_size_MHz": 43.7, "highest_NQR_line_MHz": 9.36}, "Si": {"Vzz_1e21_V_per_m2": 5.14, "asymmetry": 0.0}}}, "ground_state": {"method": "r²SCAN", "program": "dft", "energy_above_hull_meV_per_atom": 32, "magnetic_order": "antiferromagnetic"}, "notes_on_the_results": {"notes": ["By Löwdin's projections, Co's d orbitals hold 7.82 electrons, and dxy + dx²−y² − (dxz + dyz)/2 − dz² is −0.20, with z along the axis of Vzz. These counts move charge from anions to cations, so they compare only between sites with like neighbours, and to about 0.03 electron. A positive imbalance makes Vzz more positive, but uneven p orbitals, which aren't counted, often outweigh it.", "At Sr and Si, a coarser mesh of k-points may change the gradient by up to a quarter, or by 0.04 × 10²¹ V/m² where it is small."]}, "run_times": {"this_property": ["r²SCAN single point with electric field gradients, 2 runs (8 atoms, spin-polarised): 38 s (1,536 k-points) and 75 s (3,200 k-points) on 16 vCPUs (Intel Xeon).", "r²SCAN single point (8 atoms, 720 k-points, spin-polarised): 39 s on 16 vCPUs (Intel Xeon).", "Together these used 41 vCPU-minutes."]}}